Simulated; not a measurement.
{"formula": "AuScAs2O7", "space_group": "C2", "property": "phonon spectrum", "method": {"name": "harmonic phonons by finite displacements in r²SCAN", "program": "Our DFT code for the forces and phonopy 4.13 for the interpolation, with our own scripts for the force constants and sums", "known_error": "In our tests of r²SCAN, 11 of 136 crystals with a measured structure had an imaginary mode, and in 7 crystals whose lowest mode was at 20i to 73i cm⁻¹, VASP's lay within 9 cm⁻¹ of it."}, "notes": ["The force constants are from frozen waves at 6 distinct wavevectors, on a superlattice that is at least 10 Å across.", "The LO–TO splitting is from Born charges and ε∞ found by perturbation theory in our DFT code with r²SCAN.", "The optical frequencies at Γ are without the shift of the longitudinal modes.", "The zone's boundary is listed only where a wave doubles the cell.", "The dispersion's lines are in the reciprocal axes of the conventional cell, and run from Γ up to the wave that doubles the primitive cell. A point with * is interpolated, which is least sure for the lowest branches, and can make a real mode imaginary. At ζ = 0 the longitudinal modes have their shift for that direction.", "A negative frequency is an imaginary one.", "Wavevectors q are in the reciprocal axes of the conventional cell. After ≡ comes the shortest equivalent one.", "The values leave out spin–orbit coupling.", "The remaining notes are on the crystal's structure and ground state.", "In our tests on compounds of Rh, Ir, Pd, Pt or Au with oxygen or a halogen, the gap in r²SCAN was typically 30 to 50% narrower than HSE06's, which may itself be too wide.", "With spin–orbit coupling a gap in r²SCAN is usually too narrow, so it needn't be nearer the real one than the gap without."], "caution": "Some of these results are doubtful; see the notes after them.", "structure": {"cell": {"a": 7.041, "b": 8.383, "c": 5.055, "beta": 101.44}, "sites": [["Au", "2a", 0, 0, 0], ["Sc", "2a", 0, 0.5478, 0], ["As", "4c", 0.2157, 0.2144, 0.4273], ["O", "2b", 0, 0.1367, 0.5], ["O", "4c", 0.1284, 0.7264, 0.2795], ["O", "4c", 0.1634, 0.3809, 0.2514], ["O", "4c", 0.2217, 0.5634, 0.7671]], "relaxed_in": "r²SCAN", "starting_structure": "a calculated one from the Open Quantum Materials Database"}, "values": {"has_imaginary_modes": true, "most_imaginary_frequency_cm-1": -26, "most_imaginary_at": "q = (1/2, 1/2, 1/2)", "highest_frequency_cm-1": 964, "optical_frequencies_at_gamma_cm-1": [54, 68, 117, 120, 145, 151, 167, 205, 221, 249, 258, 269, 290, 298, 327, 334, 357, 357, 389, 410, 456, 458, 516, 728, 751, 802, 852, 854, 890, 906], "highest_longitudinal_frequency_at_gamma_cm-1": 959, "frequencies_at_zone_boundary_cm-1": {"q = (1/2, 1/2, 1/2)": [-26, 59, 74, 88, 103, 120, 124, 147, 170, 194, 208, 228, 242, 249, 256, 284, 295, 332, 349, 355, 380, 407, 418, 440, 485, 506, 724, 774, 808, 860, 878, 889, 936], "q = (1, 0, 1/2) ≡ (0, 1, 1/2)": [12, 45, 71, 104, 105, 117, 121, 137, 161, 173, 193, 233, 243, 249, 254, 286, 290, 314, 360, 371, 376, 384, 395, 463, 469, 514, 734, 759, 842, 845, 863, 892, 922], "q = (0, 0, 1/2)": [22, 57, 69, 102, 111, 124, 128, 154, 177, 200, 213, 232, 253, 258, 263, 271, 285, 305, 343, 361, 367, 405, 427, 456, 483, 508, 741, 759, 801, 851, 886, 891, 964], "q = (1/2, 1/2, 0)": [40, 50, 72, 82, 105, 114, 121, 149, 167, 174, 217, 236, 246, 253, 282, 290, 298, 330, 336, 349, 356, 388, 422, 459, 492, 533, 740, 762, 812, 854, 872, 893, 945], "q = (1, 0, 0) ≡ (0, 1, 0)": [41, 51, 55, 89, 117, 124, 157, 158, 174, 203, 211, 227, 247, 259, 272, 280, 308, 317, 337, 353, 358, 391, 398, 440, 469, 549, 725, 784, 798, 862, 868, 890, 959]}, "dispersion_cm-1": {"(ζ, 0, 0)": {"ζ = 0": [0, 0, 0, 54, 69, 119, 120, 146, 151, 167, 207, 221, 256, 269, 289, 298, 303, 329, 334, 357, 378, 389, 410, 456, 516, 524, 750, 751, 824, 854, 872, 906, 918], "ζ = 1/12*": [-10, 16, 23, 54, 69, 114, 125, 147, 151, 167, 205, 222, 254, 271, 287, 299, 303, 329, 335, 357, 377, 387, 412, 455, 514, 527, 750, 751, 823, 854, 872, 905, 919], "ζ = 1/2*": [33, 50, 71, 90, 98, 117, 130, 154, 163, 168, 195, 236, 244, 268, 281, 292, 301, 330, 348, 353, 358, 383, 424, 440, 492, 542, 740, 762, 814, 859, 872, 896, 936], "ζ = 1": [41, 51, 55, 89, 117, 124, 157, 158, 174, 203, 211, 227, 247, 259, 272, 280, 308, 317, 337, 353, 358, 391, 398, 440, 469, 549, 725, 784, 798, 862, 868, 890, 959]}, "(0, ζ, 0)": {"ζ = 0": [0, 0, 0, 59, 68, 117, 120, 145, 151, 178, 205, 222, 249, 258, 270, 290, 317, 327, 340, 357, 362, 410, 413, 458, 474, 531, 728, 783, 802, 852, 862, 890, 959], "ζ = 1/12*": [-10, 15, 16, 60, 68, 117, 120, 144, 152, 178, 204, 223, 248, 259, 270, 290, 316, 327, 341, 356, 362, 410, 412, 458, 474, 531, 728, 783, 802, 852, 862, 890, 959], "ζ = 1/2*": [32, 43, 49, 75, 103, 131, 133, 143, 162, 188, 200, 238, 244, 270, 271, 286, 297, 327, 341, 348, 359, 402, 408, 451, 472, 540, 726, 784, 800, 856, 865, 891, 958], "ζ = 1": [41, 51, 55, 89, 117, 124, 157, 158, 174, 203, 211, 227, 247, 259, 272, 280, 308, 317, 337, 353, 358, 391, 398, 440, 469, 549, 725, 784, 798, 862, 868, 890, 959]}, "(0, 0, ζ)": {"ζ = 0": [0, 0, 0, 54, 68, 117, 120, 145, 151, 167, 206, 221, 249, 269, 288, 298, 327, 334, 348, 357, 371, 389, 422, 456, 460, 516, 744, 751, 806, 854, 885, 906, 949], "ζ = 1/24*": [-7, 9, 18, 54, 69, 118, 120, 145, 151, 168, 205, 221, 249, 268, 288, 297, 326, 335, 348, 357, 369, 390, 423, 456, 460, 516, 744, 751, 806, 854, 885, 905, 949], "ζ = 1/4*": [22, 46, 61, 82, 92, 119, 132, 147, 154, 185, 199, 224, 252, 255, 282, 287, 312, 330, 342, 355, 364, 401, 425, 456, 470, 514, 742, 755, 804, 853, 886, 897, 958], "ζ = 1/2": [22, 57, 69, 102, 111, 124, 128, 154, 177, 200, 213, 232, 253, 258, 263, 271, 285, 305, 343, 361, 367, 405, 427, 456, 483, 508, 741, 759, 801, 851, 886, 891, 964]}}, "density_of_states": {"bin_width_cm-1": 50, "percent_of_modes": [4, 8, 10, 8, 8, 11, 7, 9, 5, 5, 3, 0, 0, 0, 3, 3, 3, 9, 2, 1], "percent_imaginary": 0.6}, "mean_frequency_cm-1": null, "zero_point_energy_meV_per_atom": null, "vibrational_entropy_J_per_K_mol_atoms": null, "isochoric_heat_capacity_J_per_K_mol_atoms": null}, "ground_state": {"method": "r²SCAN", "program": "our DFT code", "energy_above_hull_meV_per_atom": 104, "magnetic_order": "none"}, "notes_on_the_results": {"notes": ["There are imaginary modes at 1 of the 6 wavevectors that were calculated. The lowest calculated mode is 26i cm⁻¹ at q = (1/2, 1/2, 1/2). It has 83% of its kinetic energy on Au and 12% on O, and moves the atoms mostly along b. So the crystal would distort at 0 K, unless zero-point motion prevents it. Heat can make such a structure stable, which harmonic phonons can't show.", "The sums over the modes don't count as values, since they need every mode to be real. With every imaginary mode, which is 0.6% of all, taken as a real one of the same size, the sums over the zone give a mean frequency of 376 cm⁻¹, a zero-point energy of 69.9 meV per atom, and at 298 K an entropy of 22.2 and a heat capacity of 18.6 J/(K·mol of atoms). The lowest gap in the spectrum runs from 430 to 438 cm⁻¹.", "The remaining notes are on the crystal's structure and ground state.", "The crystal's relaxation moved far from the starting structure."]}, "run_times": {"this_property": ["Our DFT code, r²SCAN single point, 37 runs (11 atoms, 192 k-points): 26 to 46 s each on 4 vCPUs (Intel Xeon), summing to 24 min.", "Our DFT code, r²SCAN single point, 118 runs (22 atoms, 96 k-points): 11 to 92 s each on 16 vCPUs, summing to 64 min.", "Our DFT code, r²SCAN DFPT permittivity and Born charges with their ground state (11 atoms, 96 k-points, further k-points of its own for the field's response): 25 s on 16 vCPUs (Intel Xeon).", "phonopy, phonon spectrum and thermal properties from given force constants (11 atoms): 8 s on 4 vCPUs (Intel Xeon).", "phonopy, phonon density of states from given force constants (11 atoms): 4 s on 4 vCPUs (Intel Xeon).", "phonopy, phonon dispersion from given force constants (11 atoms): 2 s on 4 vCPUs (Intel Xeon).", "Together these used 19 vCPU-hours."]}}